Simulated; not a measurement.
{"formula": "C6H18Cl4P2W", "space_group": "P2_1/c", "property": "orbital make-up of the electronic states", "method": {"name": "r²SCAN+rVV10, with Löwdin's projections of the states", "program": "our DFT code", "known_error": "In our tests on 61 crystals, our DFT code and VASP agreed within 0.05 eV on a centre and 1 point on a share nine times in ten, but another choice of orbitals often changes a share by 10 to 60% of itself, and typically moves a centre by 0.1 eV, or by 0.3 for an early metal's d and 0.7 for a metal's p."}, "notes": ["Our DFT code projects the states on free atoms' orbitals, made orthogonal by Löwdin's method, and our own script averages over energy, so counts and shares are approximate.", "A shell's centre is the mean energy of the middle 80% of its filled states, over all its element's atoms, and its marks are the means around their 10% and 90% points. Its count includes its share of the bonds, so a formally empty shell has one too.", "Energies are from the valence-band top, and states are counted down to −12 eV, or −17 for W 5d, C 2p, P 3p and Cl 3p. A shell may have gaps between its marks, so its centre is a mean and needn't be a level. Weight in a distant band can pull a mark far out, and the centre too.", "The shares of the highest filled and the lowest empty state are means over any states that are degenerate with them. Those within 0.3 eV can differ, since a flatter band nearby can outweigh that state.", "The rest of the states lies in shells that aren't named, such as most elements' outer s, or in no orbital, as between the atoms. Most metals' empty p shells aren't projected on, so their neighbours' counts and shares take in part of that weight.", "These states are calculated without spin–orbit coupling, which would split W 5d.", "The remaining notes are on the crystal's structure and ground state.", "Without a U, the gap in r²SCAN+rVV10 of a compound with moments on an open d shell can be several times too narrow.", "The magnetic orders were compared without spin–orbit coupling, which is strong on W, and can change which is lowest.", "r²SCAN+rVV10 can choose the wrong magnetic order, or give one to a crystal that really has none."], "caution": "The crystal's structure or ground state is in some doubt; see the notes after the results.", "structure": {"cell": {"a": 6.482, "b": 8.49, "c": 13.155, "beta": 99.74}, "sites": [["W", "2a", 0, 0, 0], ["C", "4e", 0.0041, 0.1269, 0.6356], ["C", "4e", 0.3228, 0.1634, 0.2337], ["C", "4e", 0.374, 0.1705, 0.548], ["P", "4e", 0.1844, 0.2218, 0.1079], ["H", "4e", 0.0885, 0.5875, 0.9369], ["H", "4e", 0.1004, 0.6762, 0.8157], ["H", "4e", 0.0902, 0.028, 0.6753], ["H", "4e", 0.2093, 0.1139, 0.2774], ["H", "4e", 0.2983, 0.1305, 0.472], ["H", "4e", 0.4, 0.2641, 0.2755], ["H", "4e", 0.4323, 0.0688, 0.5952], ["H", "4e", 0.4381, 0.0736, 0.2243], ["H", "4e", 0.5035, 0.2476, 0.5379], ["Cl", "4e", 0.1853, 0.6947, 0.6068], ["Cl", "4e", 0.2566, 0.5034, 0.3936]], "relaxed_in": "r²SCAN+rVV10", "starting_structure": "a measured one from the Crystallography Open Database"}, "values": {"filled_shells": {"W 5d": {"electrons_per_atom": 4.5, "centre_eV": null, "lower_mark_eV": null, "upper_mark_eV": 0.0}, "C 2p": {"electrons_per_atom": 3.6, "centre_eV": -5.36, "lower_mark_eV": null, "upper_mark_eV": -3.5}, "P 3p": {"electrons_per_atom": 2.9, "centre_eV": null, "lower_mark_eV": null, "upper_mark_eV": -1.2}, "H 1s": {"electrons_per_atom": 0.6, "centre_eV": -5.51, "lower_mark_eV": -7.4, "upper_mark_eV": -3.7}, "Cl 3p": {"electrons_per_atom": 5.4, "centre_eV": -3.28, "lower_mark_eV": -5.1, "upper_mark_eV": -2.0}}, "shares_within_0.3_eV_of_the_valence_band_top_percent": {"W 5d": 64, "Cl 3p": 31, "C 2p": 3, "the rest": 2}, "shares_within_0.3_eV_of_the_conduction_band_bottom_percent": {"W 5d": 69, "Cl 3p": 27, "H 1s": 1, "the rest": 3}, "shares_of_the_highest_filled_state_percent": {"W 5d": 62, "Cl 3p": 32, "C 2p": 3, "the rest": 2}, "shares_of_the_lowest_empty_state_percent": {"W 5d": 69, "Cl 3p": 27, "H 1s": 1, "the rest": 3}}, "ground_state": {"method": "r²SCAN+rVV10", "program": "our DFT code", "energy_above_hull_meV_per_atom": 5, "magnetic_order": "antiferromagnetic", "kind_of_order_is_decided_in_this_method": false}, "notes_on_the_results": {"notes": ["Part of W 5d lies far down, among the s bands, which pull its lower mark down to −8.4 eV, and can pull its centre too, which comes out at −3.13 eV, so neither is given as a value.", "Part of P 3p lies far down, among the s bands, which pull its lower mark down to −12.4 eV, and can pull its centre too, which comes out at −4.95 eV, so neither is given as a value.", "Part of C 2p lies far down, among the s bands, which pull its lower mark down to −7.5 eV, so that isn't given as a value.", "The remaining notes are on the crystal's structure and ground state.", "The magnetic order is undecided, since the lowest states are too close to rank with confidence."]}, "run_times": {"this_property": ["Our DFT code, r²SCAN+rVV10 single point with density of states (62 atoms, 36 k-points, 315-point k-mesh for the density of states, spin-polarised): 13 min on 16 vCPUs (Intel Xeon)."]}}